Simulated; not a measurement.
{"fragment": "Co(tmeda)Cl", "formula": "CoC6H16N2Cl", "abbreviations": {"tmeda": "tetramethylethylenediamine, C6H16N2"}, "face": "CoSi₂(110)", "about": "Part of a network of reactions for the thermal atomic layer deposition of CoSi2 on itself. The slab was cut from the crystal at rev-vdW-DF2's lattice (a = 5.349 Å), and is 7.6 Å thick, with its lowest 60% of atoms held and Co and Si outermost. In rev-vdW-DF2 its surface energy is 16% above that of the lowest face that was tried, (111), at chemical potentials midway between those of the film's equilibria with its two neighbouring solids. In rev-vdW-DF2's tests of this slab with Cl, CO and an adatom, a finer k-mesh than the energies' moved an energy of adsorption by up to 0.03 eV (1.8%), a wider cell (where the site was the same) by 0.02 eV (1.3%), and more held layers by 0.03 eV (1.8%), where the percentages are of those energies' mean size.", "method": "Plane-wave PAW DFT. rev-vdW-DF2 made the structures and vibrations, from starts that learned potentials proposed, and r²SCAN+rVV10, optB88-vdW and RPBE are single points on those structures. optB88-vdW is close kin to rev-vdW-DF2, so their agreement shows little, and RPBE has no dispersion, so it binds large fragments too weakly. A star marks what is adsorbed. Each fragment is alone in its cell on a clean face, where a film that grows is crowded and rough. Energies are electronic, with no zero-point energy unless they say so. The slab is Co40Si80, with its lowest 72 atoms held, in a cell of 1.62 nm² by 25 Å, with a dipole correction. Its k-mesh is 2×2 shifted for structures and 2×2 shifted for energies, which are extrapolated from a Gaussian smearing of 0.2 eV. Each energy had a search for lower electronic states. rev-vdW-DF2's also tested for a magnet, and the other methods have spin only where it found one. Free molecules and solids were relaxed in rev-vdW-DF2 too, in cells and meshes of their own, and each method has one cutoff for them and the slab. Atoms count as bonded within 1.22 times the sum of their covalent radii plus 0.1 Å, and hollows of different stacking aren't told apart. Wavenumbers are with the slab held still, so by the reduced mass the stretch of a bond to one of its atoms is too low, by up to about half where that atom is much the lighter.", "search": "The learned potential PET-MAD relaxed 112 starts, which were made by docking it at random sites. It then tried 96 changes to the lowest. Another learned potential relaxed 144 more starts. DFT relaxed 3 of the proposed structures.", "known_errors": ["Against 9 binding energies of H, O and small molecules on Ru, Rh and Ir, derived from measurements, the mean absolute error was 0.33 eV (29% of the mean size) in rev-vdW-DF2, 0.49 (43%) in r²SCAN+rVV10, 0.33 (29%) in optB88-vdW and 0.29 (25%) in RPBE. In rev-vdW-DF2, all of them were too strong. RPBE's error is mostly that of NH₃ and two alkanes, which it binds too weakly or not at all. In rev-vdW-DF2, 7 differences between them of over 0.2 eV (0.61 on average) were 25% off, and 100% had the right sign. So rev-vdW-DF2 missed our pass mark (0.2 eV and 25%, with differences under 50% off and 85% right in sign). Trends between faces are barely tested. No measured case had a halogen, a precursor or a large ligand, or was on Mo or a compound.", "In all 26 whole reactions that were checked against tabulated enthalpies (of metal halides, carbonyls and RuO₄), all four methods put the way from the gaseous precursor to the film too far uphill, by a mean 1.6 to 1.9 eV a molecule (47% to 57% of the mean size). Their spread doesn't show this error, and how it's shared among the steps is unknown.", "A random 75 early fragments were searched again, about three times as hard and from another seed. In rev-vdW-DF2 that found a state over 0.1 eV lower (3% of a mean formation energy) in 6 of them, by at most 0.8 eV. The larger ones among them had had about 50 to 65 starts on PET-MAD, where later ones have 112."], "formation_energy_eV": {"reaction": "Co(solid) + 6 CH4(g) + 2 NH3(g) + HCl(g) → Co(tmeda)Cl* + 7.5 H2(g)", "rev-vdW-DF2": 3.15, "r²SCAN+rVV10": 3.65, "optB88-vdW": 2.94, "RPBE": 6.45, "range": "3.51 eV, 87% of their mean size (0.71 eV without RPBE)", "signs": "agree"}, "in_rev-vdW-DF2": {"bonded": "Co to 2 Co and 2 Si; Cl to 1 Co", "bonds_to_the_slab_Å": {"Co1–Si(s)": [2.23, 2.23], "Co1–Co(s)": [2.52, 2.62], "Cl26–Co(s)": [2.27]}, "own_bonds_Å": {"Co1–N6": 2.16, "C2–N6": 1.48, "N6–C7": 1.48, "N6–C11": 1.48, "C11–C14": 1.51, "Co1–N17": 2.2, "C14–N17": 1.49, "N17–C18": 1.48, "N17–C22": 1.49, "Co1–Cl26": 2.31}, "bader_charge_e": -0.09, "bader_charges_e": {"Co1": 0.27, "C2": 0.29, "N6": -0.93, "C7": 0.29, "C11": 0.31, "C14": 0.31, "N17": -0.93, "C18": 0.29, "C22": 0.29, "Cl26": -0.54}, "work_function_eV": {"clean": 5.1, "with_it": 3.87}, "d_band_centre_of_the_bonded_atoms_when_clean_eV": -1.15, "largest_move_of_a_slab_atom_Å": 0.16, "wavenumbers_cm-1": "45 62 67 81 112 121 148 158 191 196 202 213 234 247 259 263 279 296 310 323 374 404 438 449 465 482 584 761 788 921 937 978 987 996 1026 1053 1078 1082 1104 1143 1166 1190 1217 1220 1262 1270 1334 1369 1387 1388 1409 1414 1420 1422 1424 1432 1439 1439 1442 1447 1450 1459 2887 2888 2890 2899 2902 2912 2986 2992 2997 3002 3008 3010 3040 3046 3048 3066", "structure_Å": "Co1 0.00 0.00 1.75; C2 2.76 -0.02 3.07; H3 2.67 1.06 2.91; H4 3.26 -0.44 2.18; H5 3.39 -0.22 3.95; N6 1.44 -0.66 3.23; C7 1.63 -2.12 3.28; H8 0.66 -2.63 3.38; H9 2.28 -2.38 4.14; H10 2.12 -2.47 2.36; C11 0.81 -0.23 4.50; H12 1.52 -0.38 5.34; H13 -0.06 -0.87 4.67; C14 0.40 1.22 4.42; H15 1.28 1.86 4.24; H16 -0.05 1.56 5.38; N17 -0.56 1.44 3.31; C18 -0.52 2.88 2.95; H19 -1.26 3.09 2.17; H20 0.48 3.13 2.56; H21 -0.75 3.50 3.83; C22 -1.94 1.16 3.78; H23 -2.64 1.23 2.93; H24 -2.23 1.90 4.55; H25 -2.01 0.15 4.20; Cl26 -1.50 -1.63 2.38; Co(s) -1.12 -1.59 0.14; Co(s) 1.15 1.58 0.01; Si(s) 1.12 -0.73 -0.04; Si(s) -1.10 0.89 0.02"}, "doubts": ["Some of these results are doubtful; see the notes after them."], "notes_on_the_results": {"doubts": ["In DFT 1 of its 3 starts didn't stay whole, and the lowest of those became Co(tmeda)* + Cl*, so this minimum may be a high and short-lived one, whose energy is no guide to how strongly the face binds it."]}, "run_times": ["a search for a fragment's poses with the learned potential PET-MAD (146 atoms): 2,359 s on 16 vCPUs (Intel Xeon).", "relaxations with a learned potential, and not DFT (146 atoms): 32 s on one shared H100.", "rev-vdW-DF2 relaxation of a slab, 4 runs (120 to 146 atoms): 55 to 1,410 s each on 16 vCPUs (AMD EPYC).", "rev-vdW-DF2 single point on a slab, with a search for lower electronic states, 3 runs (120 to 146 atoms): 35 to 664 s each on 16 vCPUs (AMD EPYC, Intel Xeon).", "r²SCAN+rVV10 single point on a slab, with a search for lower electronic states, 2 runs (120 to 146 atoms): 201 to 339 s each on 16 vCPUs (AMD EPYC, Intel Xeon).", "optB88-vdW single point on a slab, with a search for lower electronic states, 2 runs (120 to 146 atoms): 44 to 62 s each on 16 vCPUs (AMD EPYC).", "RPBE single point on a slab, with a search for lower electronic states, 2 runs (120 to 146 atoms): 92 to 110 s each on 16 vCPUs (Intel Xeon).", "rev-vdW-DF2 force constants of an adsorbate by finite differences in the DFT code, 5 runs (146 atoms): 844 to 2,092 s each on 16 vCPUs (AMD EPYC, Intel Xeon)."]}